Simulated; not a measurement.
{"formula": "Ga2V2O7", "space_group": "C2/c", "property": "magnetic ground state among collinear orders", "method": {"name": "r²SCAN+U (U = 1 eV on V)", "program": "dft", "known_error": "On oxides and halides with a U in our tests, it told rightly whether a magnet has a net moment or is an antiferromagnet in 158 of 184, missed measured ordered moments by 0.3 μB on average, and gave an order to 10 of 11 that really have none. Its competing phases and elements may have used one too. Put on one zero, their energies agreed within 0.13 meV per atom in nine of ten, but about one magnetic run in fifty ended in another state."}, "notes": ["The moments are spins alone, and a site's is that within a sphere whose radius is about 0.4 of its atom's shortest bond.", "A label such as O1 counts that element's sites, in the structure's order.", "A U can give moments to a compound with one d electron that really has none, as it does the metal SrVO₃, and VO₂, whose ions really pair."], "caution": "Some of these results are doubtful; see the notes after them.", "structure": {"cell": {"a": 6.426, "b": 8.319, "c": 10.155, "beta": 105.02}, "sites": [["Ga", "8f", 0.0394, 0.1777, 0.4899], ["V", "8f", 0.2394, 0.4756, 0.1973], ["O", "4e", 0, 0.4998, 0.25], ["O", "8f", 0.053, 0.0263, 0.6313], ["O", "8f", 0.1882, 0.2969, 0.1085], ["O", "8f", 0.2231, 0.3423, 0.5915]], "relaxed_in": "r²SCAN+U (U = 1 eV on V)", "starting_structure": "a calculated one from the Alexandria database"}, "values": {"magnetic_order": "ferromagnetic", "kind_of_order_is_decided_in_this_method": false, "net_moment_μB_per_formula_unit": 2.0, "magnetisation_T": 0.18, "site_moments_μB": {"V": 0.78, "O1": -0.12, "O3": -0.03}, "list_of_orders": [{"order": "spins opposed in all of the V–V pairs at 3.24 Å, none at 3.51 Å, half at 4.29 Å and half at 4.39 Å", "energy_meV_per_magnetic_atom": -0.3}, {"order": "parallel spins", "energy_meV_per_magnetic_atom": 0}, {"order": "spins opposed in all of the V–V pairs at 3.24 Å, none at 3.51 Å, half at 4.29 Å and none at 4.39 Å", "energy_meV_per_magnetic_atom": 0.0}, {"order": "spins opposed in all of the V–V pairs at 3.24 Å, none at 3.51 Å, half at 4.29 Å and all at 4.39 Å", "energy_meV_per_magnetic_atom": 0.3}, {"order": "spins opposed in all of the V–V pairs at 3.24 Å, all at 3.51 Å, none at 4.29 Å and none at 4.39 Å", "energy_meV_per_magnetic_atom": 75}]}, "ground_state": {"method": "r²SCAN+U", "program": "dft", "energy_above_hull_meV_per_atom": 74}, "notes_on_the_results": {"notes": ["By their coarse meshes of k-points, the list's energies can be several meV off.", "The magnetic order is undecided, since the lowest states are too close to rank with confidence. One of them has opposed spins and no net moment, and the values are for another. The pairs that O bridges at over 140° are V–O–V at 3.51 Å (167°).", "No state is clearly lower than this one, of those found from 15 collinear starts. The list's distances and energies, per V, are from rougher runs with fewer k-points, on the structure relaxed from parallel spins. With the full k-points, and relaxed only where that promised a gain, the best other state lies 0.3 meV per V lower. That is so slight that parallel spins are shown by convention. The gap depends on the order: in r²SCAN+U and on the same k-points, another state, with opposed spins and no net moment, has a gap that is 0.25 eV wider. The list leaves out further states, from +0.4 up.", "The electrons with a U may settle in several states, and this is the lowest that a search found in this cell."]}}